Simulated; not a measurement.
{"material": "amorphous Al₃O₃N", "defect": "Ge in place of Al", "method": "These results are calculated by density functional theory, in the hybrid HSE06 unless a key names another functional. The film is modelled by 6 periodic cells, with no surface, which were chosen from 12 for a low energy and a wide gap. First the learned potential PET-MAD-S 1.6 quenched them from the melt at about 60 K/ps, with springs to keep hot anions from pairing. r²SCAN then aged each by keeping whichever of over 100 local disturbances lowered it, and r²SCAN+rVV10 relaxed it to zero stress. Plain r²SCAN then relaxed its atoms once more. Each site is a random Al atom of a cell. The film only relaxes about the defect, and isn't melted or annealed with it, so an impurity that was there during growth may be bonded otherwise. Our plane-wave PAW DFT code relaxed each charge at fixed volume and spin, first in r²SCAN (500 eV) from distorted starts and from the neighbouring charges' structures, and then in HSE06 (450 eV) from the best of those, at the k-point (¼, ¼, ¼), with Γ too for the band edges. Spin–orbit coupling and zero-point motion are left out. Charged cells have Kumagai and Oba's correction, and vertical levels that of Gake et al., both in our own code, with the film's dielectric constants from perturbation theory in r²SCAN, at Γ in one to three of its cells.", "known_error": "In our tests, mostly on vacancies, H and main-group guests in oxides and nitrides, a site's thermodynamic level in HSE06 moved by 0.05 eV in VASP at the same structures (root mean square), by 0.2 in a cell four times as large, and by 0.2 with 60% more starts, which moved a mean of six sites by 0.1. Most hardly moved, and a few by 1 eV or more. Those starts moved HSE06's vertical levels by 0.4 eV, and formation energies in both HSE06 and r²SCAN by 0.2, apart from two sites in Si₃N₄. Where we compared them, HSE06's gaps of such cells lay from about 1.5 eV under measured ones (SiO₂ and AlN) to about 1 over (Nb₂O₅), so whether a level near an edge is in a real film's gap isn't settled.", "check_against_measurements": "We found no measured level of an identified defect in an amorphous nitride. In HSE06, eleven vertical levels in amorphous oxides were 0.9 eV from measured absorption, photoemission and detrapping energies (root mean square), which misses our bar of 0.6, though an absorption also has the attraction that these leave out. The error in a change was 1.2 eV, against 2.1 for predicting none. HSE06's thermodynamic levels in two silicate glasses failed against redox potentials in melts: under 80% of pairs were in order, and changes were worse than predicting none. A melt compensates each charge and these cells don't, and the errors follow the defect's charge, by about 1 eV for each unit.", "definitions": "A level is the Fermi level at which two relaxed charges are equal in energy, whatever barrier lies between them. A vertical level keeps the atoms of its first charge, and has no attraction between electron and hole. Each method's edges are its own highest filled and lowest empty levels of the same cell with nothing added. They can be tail states, and they and the film's own traps can lie on the miscoordinated atoms that a fast quench leaves. U is the level at which a charge gains an electron less that at which it loses one. It is given only at sites where every carrier is on or beside the defect, and the spin on the Ge changes in both steps with no bond between anions made or broken, so its mean needn't be the difference of the mean levels. A carrier counts as spread if under about half of it lies in a sphere of 15 atoms' volume. So small a cell can't hold a shallow, hydrogen-like state. A state with no unpaired electron is spin-restricted. Each method has its own state of each charge, which is the lowest that it found, except that one with a spread carrier has to be 0.7 eV lower to count, and one with a carrier trapped elsewhere 0.5 eV. Charges that weren't tried can be lower, as the film itself can trap further carriers. A bond is any contact within 0.45 Å of the covalent radii's sum that no third atom bridges at over 80°. Formation energies have the Fermi level at the method's own valence edge, and exchange atoms with Ge and fcc Al. They leave out what the glass itself gained, where undoing the defect shows a gain. If the Ge held all the change, its formal valence would be the charge plus 3. An atom's spin or share is that in its Voronoi cell.", "charges_tried": ["+1", "0", "−1"], "site": "6 of 6", "place_angstrom": [6.03, 8.68, 5.1], "bonds_of_the_Al_that_was_there_in_r2scan": "O at 1.75, O at 1.76, O at 1.80, N at 1.90 Å", "the_host_cells_atoms_by_number_of_bonds_in_r2scan": {"Al": {"4": 30, "5": 16, "6": 2}, "N": {"3": 3, "4": 13}, "O": {"3": 41, "4": 7}}, "structure_before_relaxing_made_from_the_r2scan_host": {"lattice_angstrom": [[10.571, -0.073, -0.04], [-0.075, 10.86, 0.079], [-0.041, 0.079, 10.579]], "positions_angstrom": {"Al1": [8.94, 5.71, 9.36], "Al2": [2.01, 1.91, 4.9], "Al3": [0.2, 10.23, 4.51], "Al4": [6.07, 4.54, 8.64], "Al5": [5.34, 1.67, 9.8], "Al6": [-0.13, 4.74, 6.77], "Al7": [8.74, 5.24, 4.25], "Al8": [7.99, 3.13, 10.71], "Al9": [10.03, 6.71, 1.65], "Al10": [9.63, 2.26, 4.95], "Al11": [1.57, 8.31, 3.0], "Al12": [0.08, 1.65, 10.36], "Al13": [0.91, 4.6, 4.06], "Al14": [5.03, 9.9, 1.09], "Al15": [8.02, 10.0, 6.24], "Al16": [2.28, 0.01, 1.42], "Al17": [7.71, 8.81, 0.85], "Al18": [6.19, 1.69, 6.81], "Al19": [2.73, 2.69, -0.15], "Al20": [0.58, 1.85, 7.75], "Al21": [6.01, 4.5, 5.49], "Al22": [3.66, 4.23, 3.68], "Al23": [4.29, 7.11, 2.81], "Al24": [0.39, 4.37, 10.06], "Al25": [3.97, 7.96, 8.19], "Al26": [6.89, 2.9, 3.47], "Al27": [0.96, 7.15, 8.51], "Al28": [0.68, 9.63, 7.32], "Al29": [5.46, 6.88, 0.22], "Al30": [6.91, 6.31, 2.73], "Al31": [8.07, 0.53, 8.9], "Al32": [3.58, 2.64, 7.57], "Al33": [5.37, 4.1, 1.15], "Al34": [3.34, 5.34, 9.46], "Al35": [7.77, 6.62, 6.83], "Al36": [4.52, 1.37, 3.05], "Al37": [3.59, 10.78, 6.03], "Al38": [0.26, 7.02, 5.55], "Al39": [7.05, 8.45, 8.53], "Al40": [7.52, 11.0, 3.33], "Al41": [3.05, -0.09, 9.0], "Al42": [10.13, 9.89, 1.95], "Al43": [3.09, 5.43, 6.42], "Al44": [9.74, 9.33, 10.04], "Al45": [2.92, 8.38, 5.62], "Al46": [2.58, 8.2, 10.83], "Al47": [1.9, 5.64, 1.59], "N48": [0.14, 8.69, 8.81], "N49": [0.01, 5.43, 8.49], "N50": [9.47, 8.42, 1.13], "N51": [4.31, 8.11, 1.16], "N52": [7.45, 0.49, 7.2], "N53": [2.71, 7.12, 9.28], "N54": [7.9, 9.62, 9.66], "N55": [7.01, 4.77, 4.01], "N56": [1.32, 5.42, 5.65], "N57": [7.09, 8.33, 6.63], "N58": [5.13, 5.26, 10.09], "N59": [9.25, 6.0, 5.9], "N60": [1.43, 7.4, 1.42], "N61": [3.48, 4.44, 7.88], "N62": [2.2, 4.49, 0.18], "N63": [1.21, 10.09, 2.79], "O64": [1.08, 2.79, 9.23], "O65": [9.74, 1.16, 8.77], "O66": [9.87, 5.59, 0.27], "O67": [1.92, 9.99, 5.71], "O68": [6.73, 9.95, 1.81], "O69": [4.72, 3.17, 2.85], "O70": [8.3, 1.82, 3.95], "O71": [3.13, 5.62, 2.83], "O72": [9.85, 9.91, 6.1], "O73": [6.52, 5.28, 7.01], "O74": [3.47, 1.07, 4.45], "O75": [7.2, 1.65, 10.07], "O76": [4.47, 1.2, 6.82], "O77": [6.24, 2.77, 5.45], "O78": [7.74, 4.36, 9.42], "O79": [10.08, 2.88, 6.63], "O80": [7.02, 7.21, 0.99], "O81": [1.45, 0.26, 8.03], "O82": [3.75, 7.12, 6.61], "O83": [4.87, 10.8, 10.08], "O84": [4.46, 9.4, 5.41], "O85": [5.84, 7.48, 3.78], "O86": [4.27, 4.78, 5.21], "O87": [4.53, 2.68, 0.38], "O88": [7.04, 3.47, 1.54], "O89": [7.08, 10.03, 4.72], "O90": [3.51, 9.62, 7.82], "O91": [3.01, 7.87, 3.92], "O92": [5.48, 7.89, 9.13], "O93": [0.49, 5.39, 2.6], "O94": [2.13, 3.34, 3.87], "O95": [10.22, -0.06, 0.38], "O96": [9.8, 2.95, 0.26], "O97": [0.29, 8.17, 4.24], "O98": [2.08, 2.31, 6.61], "O99": [2.36, 9.97, 10.57], "O100": [8.01, 6.91, 8.58], "O101": [8.71, 6.39, 2.9], "O102": [9.22, 10.39, 3.33], "O103": [3.4, 1.7, 9.1], "O104": [0.41, 1.23, 4.7], "O105": [5.68, 2.77, 8.27], "O106": [5.38, 5.71, 2.01], "O107": [9.87, 3.87, 4.27], "O108": [1.27, 7.86, 6.74], "O109": [6.21, 1.24, 3.05], "O110": [3.98, 0.13, 1.93], "O111": [1.74, 1.57, 0.8], "Ge112": [6.03, 8.68, 5.1]}}, "gap_in_hse06_ev": 3.96, "gap_in_r2scan_ev": 3.12, "levels": [{"charges": "+1/0", "above_valence_edge_in_hse06_ev": 2.85, "below_conduction_edge_in_hse06_ev": 1.11, "above_valence_edge_in_r2scan_ev": 2.13}, {"charges": "0/−1", "above_valence_edge_in_hse06_ev": 2.73, "below_conduction_edge_in_hse06_ev": 1.24, "above_valence_edge_in_r2scan_ev": 2.13}, {"charges": "+1/−1", "above_valence_edge_in_hse06_ev": 2.79, "below_conduction_edge_in_hse06_ev": 1.18, "above_valence_edge_in_r2scan_ev": 2.13}], "vertical_levels": [{"from_charge": "0", "to_charge": "+1", "above_valence_edge_in_hse06_ev": 0.93, "below_conduction_edge_in_hse06_ev": 3.04}, {"from_charge": "0", "to_charge": "−1", "above_valence_edge_in_hse06_ev": 4.13, "below_conduction_edge_in_hse06_ev": -0.17, "notes_on_hse06": ["Here it lies within the conduction band."]}, {"from_charge": "−1", "to_charge": "0", "above_valence_edge_in_hse06_ev": 1.25, "below_conduction_edge_in_hse06_ev": 2.72}], "u_by_charge_in_hse06_ev": {"0": -0.13}, "states_in_hse06": [{"charge": "+1", "unpaired_electrons": 0, "lowest_of_the_charges_tried_at_fermi_levels": "below 2.79 eV", "formation_energy_in_r2scan_ev": 3.26, "correction_included_in_hse06_ev": 0.31, "bonds_of_the_added_Ge": "O at 1.75, O at 1.77, O at 1.78, N at 1.84 Å", "unpaired_electrons_tried_in_either_method": [0], "starts": {"HSE06": 1, "r²SCAN": 7}, "largest_force_ev_per_angstrom": 0.025}, {"charge": "0", "unpaired_electrons": 1, "carriers": "on or beside the defect", "formation_energy_in_r2scan_ev": 5.39, "bonds_of_the_added_Ge": "O at 1.84, O at 1.84, O at 1.92, N at 1.98 Å", "atoms_with_most_spin": [{"atom": "Ge112", "spin": 0.39}, {"atom": "N57", "spin": 0.21, "from_the_added_atom_angstrom": 2.0, "bonds": "Al at 1.86, Al at 1.86, Al at 1.88, Ge at 1.98 Å"}, {"atom": "O85", "spin": 0.17, "from_the_added_atom_angstrom": 1.9, "bonds": "Al at 1.82, Al at 1.86, Ge at 1.92 Å"}], "unpaired_electrons_tried_in_either_method": [1], "starts": {"HSE06": 1, "r²SCAN": 12}, "largest_force_ev_per_angstrom": 0.045, "relaxed_positions_of_atoms_that_moved_over_0.15_angstrom": {"N57": [7.26, 8.42, 6.77], "O85": [5.86, 7.56, 3.52], "Ge112": [6.05, 8.46, 5.21]}}, {"charge": "−1", "unpaired_electrons": 0, "carriers": "on or beside the defect", "lowest_of_the_charges_tried_at_fermi_levels": "above 2.79 eV", "formation_energy_in_r2scan_ev": 7.52, "correction_included_in_hse06_ev": 0.13, "bonds_of_the_added_Ge": "O at 1.91, O at 1.96, O at 2.03, N at 2.09 Å", "other_minima": [{"uncorrected_energy_over_this_in_hse06_ev": 0.2, "unpaired_electrons": 0}], "unpaired_electrons_tried_in_either_method": [0, 2], "starts": {"HSE06": 2, "r²SCAN": 19}, "largest_force_ev_per_angstrom": 0.038, "relaxed_positions_of_atoms_that_moved_over_0.15_angstrom": {"Al39": [7.13, 8.45, 8.68], "N52": [7.52, 0.64, 7.17], "N57": [7.38, 8.53, 6.91], "O85": [5.86, 7.6, 3.34], "O89": [7.12, 9.84, 4.76], "Ge112": [6.16, 8.26, 5.24]}}]}